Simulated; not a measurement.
{"material": "R-3m LiPb(10-11) on Fm-3m ZrN(100)", "family": "joints between two conductors", "design": {"substrate": "ZrN", "film": "LiPb", "fit": 1}, "method": "One abrupt interface between two stoichiometric slabs in vacuum, at 0 K, with the film strained to the substrate. Each crystal was relaxed beforehand in r²SCAN+rVV10 in VASP. The learned potential PET-MAD ranked its faces and endings, and with D3 chose the arrangement, and but for a ferromagnet set the film's thinning and inner displacements and each slab's far face, which DFT holds as they are. r²SCAN+rVV10 in our DFT code (PAW, 480 eV, dipole correction) relaxed up to 6 Å on each side of the interface, and the same atoms of each slab alone, for up to three pairs of endings. The values are those of the pair with the highest work of separation less what its two cuts cost in the potential.", "check_against_measurements": {"summary": "The works were compared with published values for 30 pairs. The 6 pairs of solid elements, whose values rest on estimated surface energies, were 0.27 J/m² off (root mean square), but the 24 of a metal on a carbide, nitride or boride, mostly measured as liquid drops and then raised by 28% (the median by which the solid metals' calculated surface energies exceed their liquids' measured surface tensions), were 1.3 J/m² too high on average, and their differences hardly beat predicting none (1.15 against 1.26 J/m²). The work functions of 41 faces, nearly all of elements, were 0.31 eV off, and 0.11 eV too low on average. Works between other compounds, and the distance, are unchecked. About a fifth of the library was added after this comparison: most of its magnets, ordered alloys and semimetals, every crystal of over 24 atoms, and those with Pr, Nd or a noble gas.", "properties": {"work of separation": {"bar": "missed, with an error in a change of 1.18 J/m², against a bar of 0.45 and 1.44 for predicting no change", "least_change_taken_as_resolved": "1.45 J/m²"}, "contact potential": {"bar": "missed, with an error in a change of 0.41 eV, against a bar of 0.30 and 0.82 for predicting no change", "least_change_taken_as_resolved": "0.45 eV"}}}, "known_limit": "Where a line on other endings gives only their values, their warnings weren't printed. Such an ending may have a field, charge in its bands, next to no gap or rearranged atoms, as about half of those in a test of junctions did.", "warnings": ["Nothing tests whether the two crystals would react, or whether this interface could be grown. Other faces, endings or oxygen contents can give very different values."], "substrate": {"formula": "ZrN", "space_group": "Fm-3m", "lattice_lengths_A": [4.58, 4.58, 4.58], "face": "(100)", "cells_in_the_ending": 1, "outer_planes_before_relaxing": "ZrN, ZrN at 2.3 Å", "bare_work_function_eV": 2.12}, "film": {"formula": "LiPb", "space_group": "R-3m", "lattice_lengths_A": [4.973, 4.973, 6.115], "face": "(10-11)", "cells_in_the_ending": 1, "outer_planes_before_relaxing": "Pb, Li at 1.8 Å", "bare_work_function_eV": 4.12}, "fit": "4 cells of LiPb(10-11) on 5 of ZrN(100), with [01-1-1] along [01-3], in 52.4 Å² and 92 atoms; the film is strained by +3.0% and +2.7% in the plane and −2.8% along its normal", "values": {"work_of_separation_J_per_m2": 1.27, "shortest_distance_across_A": 3.17, "contact_potential_eV": 2.0}, "standard_errors": {}, "definitions": {"work_of_separation_J_per_m2": "The energy to part the interface into two relaxed slabs, with the film still strained.", "shortest_distance_across_A": "The shortest distance between an atom of the substrate and one of the film.", "contact_potential_eV": "The film's work function less the substrate's, on the bare faces that join."}, "search": ["the learned potential PET-MAD, with D3's dispersion, relaxed 32 placings of 2 pairs of endings, and has a work of separation of 1.13 J/m² for this one", "ZrN ends, before relaxing and in one cell of its face, in ZrN, ZrN at 2.3 Å", "LiPb ends, before relaxing and in one cell of its face, in Pb, Li at 1.8 Å"], "other_endings": ["in the same DFT with LiPb ending in Li, Pb at 1.8 Å, which ranks 0.04 J/m² behind: contact potential +0.76 eV and work of separation 1.23 J/m²"], "bonding": "shortest distance across 3.17 Å (Pb–Zr, the film's atom first); contacts within 1.17 times their covalent radii and 0.7 Å of both atoms' shortest: Pb–Zr 7.6 per nm² at 3.17–3.19 Å", "structure": {"cell_A": [[3.239, 6.477, 0.0], [-6.477, 3.239, 0.0], [0.0, 0.0, 40.32]], "symbols": "Zr N Zr N Zr N Zr N Zr N Zr N Zr N Zr N Zr N Zr N Zr N Zr N Zr N Zr N Zr N Zr N Zr N Zr N Zr N Zr N Zr N Zr N Zr N Zr N Zr N Zr N Zr N Zr N Zr N Zr N Li Pb Li Pb Li Pb Li Pb Li Pb Li Pb Li Pb Li Pb Li Pb Li Pb Li Pb Li Pb Li Pb Li Pb Li Pb Li Pb", "substrate_atoms": 60, "positions_from_the_learned_potential_A": [[-1.62, 4.86, 7.38], [-3.23, 6.48, 7.18], [-3.24, 3.24, 9.57], [-1.62, 4.86, 9.53], [-1.62, 4.86, 11.84], [-0.0, 3.24, 11.84], [-3.24, 3.24, 14.13], [-1.62, 4.86, 14.13], [-1.62, 4.86, 16.41], [-3.24, 3.24, 16.5], [-3.23, 3.26, 18.73], [-1.6, 4.84, 18.67], [-1.62, 8.1, 7.38], [-6.47, 3.24, 7.18], [-3.24, 6.48, 9.57], [-1.62, 8.1, 9.53], [-1.62, 8.1, 11.84], [-0.0, 6.48, 11.84], [-3.24, 6.48, 14.13], [-1.62, 8.1, 14.13], [-1.62, 8.1, 16.41], [-3.24, 6.47, 16.5], [-3.26, 6.48, 18.72], [-1.64, 8.08, 18.67], [-4.86, 4.86, 7.38], [0.0, 3.24, 7.18], [-3.24, 9.71, 9.57], [-4.86, 4.86, 9.53], [-4.86, 4.86, 11.84], [-3.24, 3.24, 11.84], [0.0, 0.0, 14.13], [-4.86, 4.86, 14.13], [-4.86, 4.86, 16.4], [-6.48, 3.24, 16.5], [-6.45, 3.23, 18.73], [-4.86, 4.86, 18.64], [1.62, 4.86, 7.38], [0.0, 6.48, 7.18], [-0.0, 3.24, 9.57], [1.62, 4.86, 9.53], [1.62, 4.86, 11.84], [-3.24, 6.48, 11.84], [0.0, 3.24, 14.13], [1.62, 4.86, 14.13], [1.62, 4.86, 16.41], [0.01, 3.24, 16.5], [-0.0, 3.22, 18.72], [1.64, 4.87, 18.67], [-1.62, 1.62, 7.38], [-3.23, 3.24, 7.18], [-0.0, 6.48, 9.57], [-1.62, 1.62, 9.53], [-1.62, 1.62, 11.84], [-0.0, 0.0, 11.84], [0.0, 6.48, 14.13], [-1.62, 1.62, 14.13], [-1.62, 1.62, 16.41], [0.0, 6.48, 16.52], [-0.0, 6.47, 18.71], [-1.63, 1.64, 18.67], [-4.9, 4.89, 33.14], [-2.47, 5.7, 31.78], [-4.9, 4.89, 30.08], [-2.47, 5.69, 28.43], [-4.91, 4.88, 26.72], [-2.38, 5.74, 24.98], [-4.91, 4.88, 23.67], [-2.69, 5.55, 21.68], [-3.28, 8.12, 33.14], [-4.09, 2.46, 31.78], [-3.28, 8.12, 30.08], [-4.09, 2.45, 28.43], [-3.29, 8.12, 26.72], [-4.05, 2.35, 24.98], [-3.28, 8.11, 23.31], [-4.24, 2.66, 21.67], [-1.66, 3.27, 33.14], [0.77, 4.08, 31.78], [-1.66, 3.27, 30.08], [0.77, 4.07, 28.43], [-1.67, 3.26, 26.72], [0.7, 4.17, 24.97], [-1.67, 3.26, 23.32], [0.9, 3.87, 21.68], [-0.04, 6.5, 33.14], [-0.85, 0.84, 31.78], [-0.04, 6.5, 30.08], [-0.85, 0.83, 28.43], [-0.05, 6.5, 26.72], [-0.96, 0.77, 24.97], [-0.05, 6.51, 22.94], [-0.67, 0.97, 21.66]], "relaxed_positions_A": [[-1.62, 4.86, 7.38], [-3.23, 6.48, 7.18], [-3.24, 3.24, 9.57], [-1.62, 4.86, 9.53], [-1.62, 4.86, 11.84], [0.0, 3.24, 11.84], [-3.24, 3.24, 14.13], [-1.62, 4.86, 14.13], [-1.62, 4.86, 16.41], [-3.24, 3.24, 16.49], [-3.23, 3.26, 18.73], [-1.6, 4.84, 18.65], [-1.62, 8.1, 7.38], [-6.47, 3.24, 7.18], [-3.24, 6.48, 9.57], [-1.62, 8.1, 9.53], [-1.62, 8.1, 11.84], [0.0, 6.48, 11.84], [-3.24, 6.48, 14.13], [-1.62, 8.1, 14.13], [-1.62, 8.1, 16.42], [-3.24, 6.48, 16.49], [-3.26, 6.48, 18.73], [-1.64, 8.08, 18.65], [-4.86, 4.86, 7.38], [0.0, 3.24, 7.18], [-3.24, 9.71, 9.57], [-4.86, 4.86, 9.53], [-4.86, 4.86, 11.84], [-3.24, 3.24, 11.84], [0.0, 0.0, 14.13], [-4.86, 4.86, 14.13], [-4.86, 4.86, 16.41], [-6.48, 3.24, 16.49], [-6.46, 3.23, 18.73], [-4.86, 4.86, 18.65], [1.62, 4.86, 7.38], [0.0, 6.48, 7.18], [-0.0, 3.24, 9.57], [1.62, 4.86, 9.53], [1.62, 4.86, 11.84], [-3.24, 6.48, 11.84], [0.0, 3.24, 14.13], [1.62, 4.86, 14.13], [1.62, 4.86, 16.41], [0.0, 3.24, 16.49], [-0.01, 3.22, 18.73], [1.64, 4.87, 18.65], [-1.62, 1.62, 7.38], [-3.23, 3.24, 7.18], [-0.0, 6.48, 9.57], [-1.62, 1.62, 9.53], [-1.62, 1.62, 11.84], [0.0, 0.0, 11.84], [0.0, 6.48, 14.13], [-1.62, 1.62, 14.13], [-1.62, 1.62, 16.42], [0.0, 6.48, 16.52], [-0.0, 6.47, 18.75], [-1.63, 1.64, 18.65], [-4.91, 4.89, 33.4], [-2.48, 5.7, 32.05], [-4.9, 4.89, 30.35], [-2.48, 5.7, 28.69], [-4.91, 4.88, 26.98], [-2.45, 5.73, 25.1], [-4.91, 4.89, 23.52], [-2.51, 5.61, 21.69], [-3.29, 8.13, 33.4], [-4.09, 2.47, 32.05], [-3.28, 8.13, 30.35], [-4.1, 2.46, 28.69], [-3.29, 8.12, 26.98], [-4.07, 2.43, 25.1], [-3.29, 8.12, 23.36], [-4.2, 2.48, 21.67], [-1.67, 3.27, 33.4], [0.76, 4.09, 32.05], [-1.66, 3.27, 30.35], [0.76, 4.08, 28.69], [-1.67, 3.26, 26.98], [0.71, 4.11, 25.1], [-1.68, 3.26, 23.36], [0.84, 4.05, 21.68], [-0.05, 6.51, 33.4], [-0.86, 0.85, 32.05], [-0.04, 6.51, 30.35], [-0.86, 0.84, 28.69], [-0.05, 6.5, 26.98], [-0.89, 0.8, 25.1], [-0.05, 6.52, 23.2], [-0.84, 0.93, 21.66]], "largest_force_eV_per_A": 0.045}, "run_times": ["structure search with the learned potential PET-MAD and D3 (92 atoms): 96 s on 16 vCPUs (Intel Xeon).", "r²SCAN+rVV10 relaxation of a slab in our DFT code, 5 runs (32 to 92 atoms): 34 to 237 s each on 16 vCPUs (AMD EPYC, Intel Xeon).", "r²SCAN+rVV10 single point of a slab in our DFT code, 5 runs (32 to 92 atoms): 31 to 191 s each on 16 vCPUs (AMD EPYC, Intel Xeon)."]}